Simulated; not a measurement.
{"formula": "CsNi2F6", "space_group": "Fd-3m", "property": "surface energy and work function", "of": {"face": "(1 0 0)", "terminations": ["CsF4, with F at 0.58 Å beneath it as cut", "F, with 2 Ni at 0.69 Å beneath it as cut"]}, "method": {"name": "r²SCAN on a slab", "program": "dft", "known_error": "In our r²SCAN tests on four faces of Fe and Ni, work functions were 0.25 to 1.0 eV too low, and Fe's mean surface energy matched measurement; other magnets' are untested."}, "notes": ["The slab was started in the crystal's magnetic order, and no other was tried at the face.", "The surface stress is rough: in our test on one face of a metal, it went from 0.8 to 1.9 N/m with the mesh and the thickness.", "The moments are sizes, for each element's outermost atoms, however deep those lie. Each is within a sphere whose radius is about 0.4 of its atom's shortest bond, so a change in that bond at the face changes the value by that alone.", "The cut breaks 25.4 Cs–F (3.10 to 3.62 Å) and 7.8 Ni–F (1.92 Å) bonds per nm², for the two new faces together.", "The slab's two sides differ, so its energy and stress are their means, and any pair of numbers is in the order of the terminations.", "The slab's atoms weren't shaken in DFT, so any distortion that orders the orbitals at the face may have been missed. In our tests with a U on six faces whose ions have a choice of orbitals, shaking lowered two surface energies, by 12 and 23%.", "The slab is bare and stoichiometric. A learned potential (PET-OMat) chose its cut and starting positions, from which r²SCAN relaxed it, with its middle held. A reconstruction may have been missed, and no other thickness was tried.", "The remaining notes are on the crystal's structure and ground state.", "Without a U, r²SCAN can turn an insulating oxide or halide with moments into a metal.", "r²SCAN can give a metal moments that are too large, or that the real one lacks, and can choose the wrong order."], "caution": "Some of these results are doubtful; see the notes after them.", "structure": {"origin_choice": 2, "cell": {"a": 10.114}, "sites": [["Cs", "8a", 0.125, 0.125, 0.125], ["Ni", "16d", 0.5, 0.5, 0.5], ["F", "48f", 0.4319, 0.125, 0.125]], "relaxed_in": "r²SCAN", "starting_structure": "a calculated one from the Materials Project", "slab": {"atoms": 54, "thickness_A": 15.2, "surface_cell": {"a": 7.15, "b": 7.15, "gamma": 90.0}}}, "values": {"mean_surface_energy_J_per_m2": 0.71, "work_function_eV": [6.78, 5.17], "mean_tensile_surface_stress_averaged_over_directions_N_per_m": 0.1, "outer_atoms_move_out_from_slab_middle_A": [{"Cs": 0.07, "F": -0.13}, {"F": 0.19}], "moment_within_spheres_of_topmost_atoms_μB": [{"Ni": 0.62}, {"Ni": 1.63}], "their_moment_within_spheres_in_the_crystal_μB": [{"Ni": 1.34}, {"Ni": 1.35}]}, "ground_state": {"method": "r²SCAN", "program": "dft", "energy_above_hull_meV_per_atom": 0, "magnetic_order": "ferromagnetic"}, "notes_on_the_results": {"notes": ["In r²SCAN+U (U = 2.4 eV on Ni) the crystal is a metal. Here it's relaxed and cut without the U, which our slabs keep only for closed shells, or for magnets with a clear gap. The slab's d or f electrons may still have settled in other orbitals than the crystal's, which isn't checked directly.", "Another cut of this face gives 0.75 J/m², as the mean of its two sides.", "The remaining notes are on the crystal's structure and ground state.", "The crystal's relaxation began in space group Imma with 18 atoms in the primitive cell, and ended within 0.03 Å of the higher symmetry of space group Fd-3m."]}, "run_times": {"this_property": ["The learned potential PET-OMat, first guess at the structure, which DFT may not use (18 atoms): 11 s on 4 vCPUs (AMD EPYC).", "The learned potential PET-OMat, screening and relaxations of candidate slabs, 3 runs (at most 96 atoms): from 84 s (1 face) to 3.6 min (7 faces) on 16 vCPUs (AMD EPYC), summing to 6.6 min.", "r²SCAN relaxation in a fixed cell, 5 runs (spin-polarised, cell with vacuum): from 1.9 min (36 atoms, 36 k-points, 6 steps) to 4.2 min (54 atoms, 24 k-points, 7 steps) on 16 vCPUs (AMD EPYC), summing to 16 min.", "r²SCAN single point, 8 runs (spin-polarised): from 98 s (18 atoms, 768 k-points) to 5.0 min (54 atoms, 48 k-points, cell with vacuum) on 16 vCPUs (AMD EPYC), summing to 23 min.", "Together these used 12 vCPU-hours.", "These runs were for 5 cuts of its faces together."]}}